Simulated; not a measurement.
{"formula": "PdVSe4", "space_group": "C2/m", "property": "electric field gradients and quadrupole couplings", "method": {"name": "r²SCAN+rVV10", "program": "dft", "known_error": "In our tests on 74 crystals, none a known magnet or with a U, 83 quadrupole couplings lay typically 10% from the measured ones, but small ones can be far off, and in four salts with nearly degenerate d orbitals Fe's Mössbauer splittings were mostly 1.6 to 3 times too large."}, "notes": ["The gradients are for atoms at rest. Vzz is the tensor's principal value of largest size. A coupling is the size of eQVzz/h, for the isotope's tabulated quadrupole moment Q (Stone, IAEA, INDC(NDS)-0833, 2021). A site's number counts its element's sites in the structure's order.", "The gradients are those of the magnetic state, whose order, uneven filling of the orbitals or slight distortion can give a site a gradient or an asymmetry that the structure's symmetry forbids. Where it makes a site's atoms differ, the largest is given. An NQR line leaves out the hyperfine field of that order, which would split it.", "The remaining notes are on the crystal's structure and ground state.", "Without a U, r²SCAN+rVV10 can turn an insulating sulfide or selenide with moments into a metal, as r²SCAN did GaV₄S₈ in our tests, though most such metals had no gap in HSE06 either.", "r²SCAN+rVV10 can give a metal moments that are too large, or that the real one lacks, and can choose the wrong order."], "caution": "Some of these results are doubtful; see the notes after them.", "structure": {"cell": {"a": 12.733, "b": 3.539, "c": 6.325, "beta": 120.18}, "sites": [["Pd", "2a", 0, 0, 0], ["V", "2d", 0, 0.5, 0.5], ["Se", "4i", 0.1281, 0, 0.4613], ["Se", "4i", 0.3706, 0, 0.04]], "relaxed_in": "r²SCAN+rVV10", "starting_structure": "a calculated one from the Alexandria database"}, "values": {"sites": {"Pd": {"Vzz_1e21_V_per_m2": null}, "V": {"Vzz_1e21_V_per_m2": 3.43, "asymmetry": 0.78, "Vzz_axis": "along b", "isotope": "51V", "quadrupole_coupling_size_MHz": 4.31, "highest_NQR_line_MHz": 0.862}, "Se1": {"Vzz_1e21_V_per_m2": 24.1, "asymmetry": 0.09}, "Se2": {"Vzz_1e21_V_per_m2": -23.2, "asymmetry": 0.1}}}, "ground_state": {"method": "r²SCAN+rVV10", "program": "dft", "energy_above_hull_meV_per_atom": 52, "magnetic_order": "antiferromagnetic"}, "notes_on_the_results": {"notes": ["In 10²¹ V/m², Vzz comes out as −1.94 (asymmetry 0.45) at Pd. That isn't given as a value, since it's what is left of large parts that cancel, on which our codes have disagreed.", "By Löwdin's projections, V's d orbitals hold 3.70 electrons, and dxy + dx²−y² − (dxz + dyz)/2 − dz² is +0.17, with z along the axis of Vzz. These counts move charge from anions to cations, so they compare only between sites with like neighbours, and to about 0.03 electron. A positive imbalance makes Vzz more positive, but uneven p orbitals, which aren't counted, often outweigh it.", "At Se1 and Se2, a coarser mesh of k-points may change the gradient by up to a quarter, or by 0.04 × 10²¹ V/m² where it is small."]}, "run_times": {"this_property": ["r²SCAN+rVV10 single point with electric field gradients, 2 runs (12 atoms, spin-polarised): 55 s (336 k-points) and 1.7 min (728 k-points) on 16 vCPUs (Intel Xeon).", "r²SCAN+rVV10 single point (12 atoms, 384 k-points, spin-polarised): 51 s on 16 vCPUs (Intel Xeon).", "Together these used 55 vCPU-minutes."]}}